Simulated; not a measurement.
{"formula": "SrZrSi2O7", "space_group": "C2", "property": "refractive index and optical absorption", "method": {"name": "r²SCAN by independent particles, moved to HSE06's gap, without excitons, local fields, phonons or spin–orbit coupling", "program": "dft", "known_error": "In our tests on 54 crystals with direct gaps over 1.2 eV, it missed the refractive index measured below the gap by 3% on average, while Abbe numbers were about a quarter too high, and absorption near the edge was often only half the measured."}, "notes": ["The onsets share the error of HSE06's gap. In our tests on 19 crystals other than halides to which it gave over 6 eV, HSE06 missed the measured gap, mostly an edge of absorption, by 0.65 eV on average, and was usually too narrow.", "The remaining notes are on the crystal's structure and ground state.", "The gap in r²SCAN is typically 20 to 30% too narrow, by our tests."], "caution": "The crystal's structure or ground state is in some doubt; see the notes after the results.", "values": {"refractive_index_at_long_wavelengths": 1.74, "electronic_permittivity": 3.03, "refractive_index_at_589_nm": 1.76, "refractive_index_at_589_nm_by_polarisation": {"along c": 1.73, "along b": 1.77, "perpendicular to the bc plane": 1.78}, "birefringence_at_long_wavelengths": 0.043, "birefringence_at_589_nm": 0.045, "abbe_number": 55, "onset_of_direct_absorption_at_1_per_μm_eV": 6.62, "onset_above_band_gap_eV": 0.15, "onset_of_direct_absorption_at_10_per_μm_eV": 6.84, "direct_absorption_at_589_nm_per_μm": 0, "efficiency_of_an_ideal_solar_cell_0.5_μm_thick_by_direct_absorption_percent": 0.0}, "structure": {"cell": {"a": 7.035, "b": 8.757, "c": 4.685, "beta": 100.1}, "sites": [["Sr", "2a", 0, 0, 0], ["Zr", "2a", 0, 0.5996, 0], ["Si", "4c", 0.2095, 0.2761, 0.4257], ["O", "2b", 0, 0.2129, 0.5], ["O", "4c", 0.1364, 0.7808, 0.277], ["O", "4c", 0.1757, 0.4363, 0.2463], ["O", "4c", 0.223, 0.644, 0.7803]], "relaxed_in": "r²SCAN", "starting_structure": "a calculated one from the Alexandria database"}, "ground_state": {"method": "r²SCAN", "program": "dft", "energy_above_hull_meV_per_atom": 30, "magnetic_order": "none"}, "notes_on_the_results": {"notes": ["Every transition is moved up by 1.23 eV, which makes the least direct gap 6.58 eV, as in HSE06. The band gap in HSE06 is 6.48 eV, and without phonons nothing is absorbed between the two.", "The transition across r²SCAN's least direct gap, at Γ, is weak: its Kane energy 2|p|²/m is 0.07 eV, as a mean over polarisations. The first transition at that point whose mean Kane energy is 1 eV or more lies 1.14 eV higher.", "Some polarisation reaches 1 per μm at 6.59 eV, and at 6.74 eV all of them do, a spread of 0.15 eV. The first polarisation lies at 18° from c and the last along b, 90° apart.", "Up to 14 eV, the mean ε₂, smoothed by 0.1 eV, has peaks of 2.6 at 7.4 eV and 3.4 at 12.1 eV.", "The remaining notes are on the crystal's structure and ground state.", "Another structure of this formula, a measured one (COD 2009819) in space group P2_1/c, lies 21 meV per atom below the crystal."]}, "run_times": {"this_property": ["HSE06 single point with band energies (11 atoms, 36 k-points, bands at 5 k-points): 13 s on 16 vCPUs (AMD EPYC).", "r²SCAN single point with independent-particle optics, 2 runs (11 atoms, 120 k-points): 16 s (1 k-point for the optics, 31 empty bands) and 3.5 min (42 empty bands, k·p interpolation between the k-points) on 4 vCPUs (AMD EPYC).", "Together these used 18 vCPU-minutes."]}}